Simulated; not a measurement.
{"material": "amorphous B₀.₅Si₀.₅O₀.₇N₀.₇ on 4H-SiC", "family": "amorphous insulators on GaN and silicon carbide", "design": {"channel": "4H-SiC", "host": "B", "guest": "Si", "share": 0.5, "nitrogen": 0.5}, "what": "one periodic stack of amorphous B₀.₅Si₀.₅O₀.₇N₀.₇ and 4H-SiC(0001), with two interfaces", "formula": "B27C120H24N43O42Si147", "method": "Quenched from the melt with the learned potential PET-MAD, and partly relaxed in r²SCAN with the channel's inner planes held. The barriers use this stack's line-up, HSE06 edges for the channel, and dielectric-dependent PBE0 edges for the vibrating glass. The channel is two mirrored halves, whose backs are capped with hydrogen and face each other across a gap.", "check_against_measurements": {"summary": "Barriers for holes were compared with 18 photoemission values from three groups, mostly of simple oxides on GaN. A change of insulator within one group's values was 0.63 eV off, against 1.03 eV for predicting no change, but among the metal oxides alone it was hardly better than predicting no change. Barriers for electrons failed the same check (1.6 eV off, no better than no change), and oxynitrides, the interface's own dipole and the other properties are unchecked.", "properties": {"barrier for holes": {"bar": "missed, with an error in a change of 0.63 eV, where 0.5 was allowed and predicting no change gives 1.03", "least_change_taken_as_resolved": "0.65 eV"}}, "failed": {"barrier for electrons": "an error in a change of 1.63 eV, against a bar of 0.50 and 1.60 for predicting no change"}}, "known_limit": "Against 12 measured cases on GaN and SiC, ten of this method's conduction edges were within about 0.8 eV, as often high as low. MgO's was about 3 eV too low, and that of an oxide of Al and Ti 1.5 eV too high. So a change in the barrier for electrons between insulators was no better than predicting none.", "caveats": ["By our own rule, a cell is partly crystallised if its cations' strongest Bragg peak is over half a perfect crystal's. Glassy ones have 0.15 to 0.4 of it, and some lie between.", "The hybrid's gaps of these glasses can miss those of real films by about 2 eV either way. Silica's is 9.9 eV against a measured 8.9 (Afanas'ev and Stesmans, 2000), and MgO's barriers on GaN are 2.3 eV for holes and 0.1 for electrons, against a measured 1.2 and 2.8 (Supardan and colleagues, 2019)."], "against_photoemission": "This very pair wasn't compared. In the check's SiO₂ on 4H-SiC, the insulator's conduction edge over the channel's valence edge is 0.13 eV above one group's measured value, and the barrier for holes is 0.88 eV above one group's measured value. Nitrogen moves the valence edge, and this design may miss by another amount.", "quench_ps": 13.8, "partly_crystallised": false, "strongest_bragg_peak_of_the_cations": 0.116, "barriers_ev": {"electrons": 2.528, "holes": 1.059}, "r2scan_gap_at_one_k_point_ev": 1.524, "largest_force_left_ev_angstrom": 0.034, "structure_from_learned_potential": {"lattice_angstrom": [[9.228, 5.328, 0.0], [-9.228, 5.328, 0.0], [0.0, 0.0, 46.002]], "sites_fractional": [["Si", 0.9967, 0.4997, 0.5965], ["Si", 0.1626, 0.8361, 0.5944], ["Si", 0.0001, 0.0054, 0.5958], ["Si", 0.1775, 0.3373, 0.5985], ["Si", 0.3318, 0.6722, 0.5967], ["Si", 0.3341, 0.1677, 0.5957], ["Si", 0.5053, 0.5056, 0.5946], ["Si", 0.6694, 0.842, 0.5955], ["Si", 0.5009, 0.002, 0.5964], ["Si", 0.665, 0.334, 0.5878], ["Si", 0.8319, 0.6761, 0.5947], ["Si", 0.8307, 0.1637, 0.5976], ["C", 0.163, 0.6665, 0.5814], ["C", 0.3342, 0.0022, 0.5829], ["C", 0.1691, 0.1699, 0.5825], ["C", 0.3361, 0.5051, 0.5832], ["C", 0.4993, 0.8361, 0.5822], ["C", 0.4987, 0.3342, 0.5807], ["C", 0.6664, 0.6727, 0.5812], ["C", 0.8355, 0.0046, 0.5813], ["C", 0.6676, 0.1685, 0.5816], ["C", 0.832, 0.5038, 0.5828], ["C", 0.9986, 0.8384, 0.5814], ["C", 0.0023, 0.3332, 0.5856], ["Si", 0.1663, 0.6663, 0.5409], ["Si", 0.3334, 0.0001, 0.5412], ["Si", 0.1666, 0.1673, 0.5413], ["Si", 0.3334, 0.5012, 0.5416], ["Si", 0.4993, 0.8332, 0.5413], ["Si", 0.499, 0.333, 0.5397], ["Si", 0.6663, 0.6684, 0.5406], ["Si", 0.834, 0.001, 0.5409], ["Si", 0.6668, 0.166, 0.5402], ["Si", 0.834, 0.5013, 0.5404], ["Si", 0.9995, 0.8345, 0.5407], ["Si", 0.0014, 0.333, 0.5423], ["C", 0.1667, 0.5, 0.5274], ["C", 0.3333, 0.8333, 0.5274], ["C", 0.1667, 1.0, 0.5274], ["C", 0.3333, 0.3333, 0.5274], ["C", 0.5, 0.6667, 0.5274], ["C", 0.5, 0.1667, 0.5274], ["C", 0.6667, 0.5, 0.5274], ["C", 0.8333, 0.8333, 0.5274], ["C", 0.6667, 1.0, 0.5274], ["C", 0.8333, 0.3333, 0.5274], ["C", 0.0, 0.6667, 0.5274], ["C", 0.0, 0.1667, 0.5274], ["Si", 0.1667, 0.5, 0.4863], ["Si", 0.3333, 0.8333, 0.4863], ["Si", 0.1667, 1.0, 0.4863], ["Si", 0.3333, 0.3333, 0.4863], ["Si", 0.5, 0.6667, 0.4863], ["Si", 0.5, 0.1667, 0.4863], ["Si", 0.6667, 0.5, 0.4863], ["Si", 0.8333, 0.8333, 0.4863], ["Si", 0.6667, 1.0, 0.4863], ["Si", 0.8333, 0.3333, 0.4863], ["Si", 0.0, 0.6667, 0.4863], ["Si", 0.0, 0.1667, 0.4863], ["C", 0.1667, 0.6667, 0.4725], ["C", 0.3333, 0.0, 0.4725], ["C", 0.1667, 0.1667, 0.4725], ["C", 0.3333, 0.5, 0.4725], ["C", 0.5, 0.8333, 0.4725], ["C", 0.5, 0.3333, 0.4725], ["C", 0.6667, 0.6667, 0.4725], ["C", 0.8333, 0.0, 0.4725], ["C", 0.6667, 0.1667, 0.4725], ["C", 0.8333, 0.5, 0.4725], ["C", 0.0, 0.8333, 0.4725], ["C", 0.0, 0.3333, 0.4725], ["Si", 0.1667, 0.6667, 0.4315], ["Si", 0.3333, 0.0, 0.4315], ["Si", 0.1667, 0.1667, 0.4315], ["Si", 0.3333, 0.5, 0.4315], ["Si", 0.5, 0.8333, 0.4315], ["Si", 0.5, 0.3333, 0.4315], ["Si", 0.6667, 0.6667, 0.4315], ["Si", 0.8333, 0.0, 0.4315], ["Si", 0.6667, 0.1667, 0.4315], ["Si", 0.8333, 0.5, 0.4315], ["Si", 0.0, 0.8333, 0.4315], ["Si", 0.0, 0.3333, 0.4315], ["C", 1.0, 0.5, 0.418], ["C", 0.1667, 0.8333, 0.418], ["C", 0.0, 0.0, 0.418], ["C", 0.1667, 0.3333, 0.418], ["C", 0.3333, 0.6667, 0.418], ["C", 0.3333, 0.1667, 0.418], ["C", 0.5, 0.5, 0.418], ["C", 0.6667, 0.8333, 0.418], ["C", 0.5, 1.0, 0.418], ["C", 0.6667, 0.3333, 0.418], ["C", 0.8333, 0.6667, 0.418], ["C", 0.8333, 0.1667, 0.418], ["Si", 1.0, 0.5, 0.3768], ["Si", 0.1667, 0.8333, 0.3768], ["Si", 0.0, 0.0, 0.3768], ["Si", 0.1667, 0.3333, 0.3768], ["Si", 0.3333, 0.6667, 0.3768], ["Si", 0.3333, 0.1667, 0.3768], ["Si", 0.5, 0.5, 0.3768], ["Si", 0.6667, 0.8333, 0.3768], ["Si", 0.5, 1.0, 0.3768], ["Si", 0.6667, 0.3333, 0.3768], ["Si", 0.8333, 0.6667, 0.3768], ["Si", 0.8333, 0.1667, 0.3768], ["C", 0.1667, 0.6667, 0.3631], ["C", 0.3333, 0.0, 0.3631], ["C", 0.1667, 0.1667, 0.3631], ["C", 0.3333, 0.5, 0.3631], ["C", 0.5, 0.8333, 0.3631], ["C", 0.5, 0.3333, 0.3631], ["C", 0.6667, 0.6667, 0.3631], ["C", 0.8333, 0.0, 0.3631], ["C", 0.6667, 0.1667, 0.3631], ["C", 0.8333, 0.5, 0.3631], ["C", 0.0, 0.8333, 0.3631], ["C", 0.0, 0.3333, 0.3631], ["H", 0.1667, 0.6667, 0.3398], ["H", 0.3333, 0.0, 0.3398], ["H", 0.1667, 0.1667, 0.3398], ["H", 0.3333, 0.5, 0.3398], ["H", 0.5, 0.8333, 0.3398], ["H", 0.5, 0.3333, 0.3398], ["H", 0.6667, 0.6667, 0.3398], ["H", 0.8333, 0.0, 0.3398], ["H", 0.6667, 0.1667, 0.3398], ["H", 0.8333, 0.5, 0.3398], ["H", 0.0, 0.8333, 0.3398], ["H", 0.0, 0.3333, 0.3398], ["Si", 0.9906, 0.493, 0.9979], ["Si", 0.1646, 0.8449, 0.9958], ["Si", 0.9993, 0.0045, 0.0012], ["Si", 0.1653, 0.34, 0.001], ["Si", 0.3369, 0.6654, 1.0], ["Si", 0.3314, 0.1691, 0.0009], ["Si", 0.4981, 0.4973, 0.0022], ["Si", 0.6714, 0.8353, 0.9997], ["Si", 0.5026, 0.0012, 0.9977], ["Si", 0.6608, 0.3309, 0.0009], ["Si", 0.8321, 0.6612, 0.9985], ["Si", 0.8301, 0.1668, 0.0024], ["C", 0.1638, 0.6685, 0.0087], ["C", 0.334, 0.0003, 0.0119], ["C", 0.1659, 0.1707, 0.0143], ["C", 0.3327, 0.4999, 0.0153], ["C", 0.5016, 0.8348, 0.0128], ["C", 0.497, 0.3315, 0.015], ["C", 0.6679, 0.6665, 0.0133], ["C", 0.8322, 0.0006, 0.0143], ["C", 0.6628, 0.1652, 0.014], ["C", 0.8308, 0.4975, 0.0139], ["C", 0.9968, 0.8327, 0.0123], ["C", 0.9969, 0.3338, 0.0145], ["Si", 0.1658, 0.6675, 0.0531], ["Si", 0.3335, 0.9994, 0.0539], ["Si", 0.1668, 0.1678, 0.055], ["Si", 0.3332, 0.4998, 0.0555], ["Si", 0.5003, 0.8338, 0.0542], ["Si", 0.4993, 0.3328, 0.0555], ["Si", 0.6674, 0.6669, 0.0546], ["Si", 0.8329, 0.9996, 0.0551], ["Si", 0.6655, 0.1662, 0.0549], ["Si", 0.8332, 0.4996, 0.0547], ["Si", 0.9995, 0.8326, 0.0541], ["Si", 0.9995, 0.3339, 0.0551], ["C", 0.1667, 0.5, 0.0683], ["C", 0.3333, 0.8333, 0.0683], ["C", 0.1667, 1.0, 0.0683], ["C", 0.3333, 0.3333, 0.0683], ["C", 0.5, 0.6667, 0.0683], ["C", 0.5, 0.1667, 0.0683], ["C", 0.6667, 0.5, 0.0683], ["C", 0.8333, 0.8333, 0.0683], ["C", 0.6667, 1.0, 0.0683], ["C", 0.8333, 0.3333, 0.0683], ["C", 0.0, 0.6667, 0.0683], ["C", 0.0, 0.1667, 0.0683], ["Si", 0.1667, 0.5, 0.1095], ["Si", 0.3333, 0.8333, 0.1095], ["Si", 0.1667, 1.0, 0.1095], ["Si", 0.3333, 0.3333, 0.1095], ["Si", 0.5, 0.6667, 0.1095], ["Si", 0.5, 0.1667, 0.1095], ["Si", 0.6667, 0.5, 0.1095], ["Si", 0.8333, 0.8333, 0.1095], ["Si", 0.6667, 1.0, 0.1095], ["Si", 0.8333, 0.3333, 0.1095], ["Si", 0.0, 0.6667, 0.1095], ["Si", 0.0, 0.1667, 0.1095], ["C", 0.1667, 0.6667, 0.1232], ["C", 0.3333, 0.0, 0.1232], ["C", 0.1667, 0.1667, 0.1232], ["C", 0.3333, 0.5, 0.1232], ["C", 0.5, 0.8333, 0.1232], ["C", 0.5, 0.3333, 0.1232], ["C", 0.6667, 0.6667, 0.1232], ["C", 0.8333, 0.0, 0.1232], ["C", 0.6667, 0.1667, 0.1232], ["C", 0.8333, 0.5, 0.1232], ["C", 0.0, 0.8333, 0.1232], ["C", 0.0, 0.3333, 0.1232], ["Si", 0.1667, 0.6667, 0.1642], ["Si", 0.3333, 0.0, 0.1642], ["Si", 0.1667, 0.1667, 0.1642], ["Si", 0.3333, 0.5, 0.1642], ["Si", 0.5, 0.8333, 0.1642], ["Si", 0.5, 0.3333, 0.1642], ["Si", 0.6667, 0.6667, 0.1642], ["Si", 0.8333, 0.0, 0.1642], ["Si", 0.6667, 0.1667, 0.1642], ["Si", 0.8333, 0.5, 0.1642], ["Si", 0.0, 0.8333, 0.1642], ["Si", 0.0, 0.3333, 0.1642], ["C", 1.0, 0.5, 0.1778], ["C", 0.1667, 0.8333, 0.1778], ["C", 0.0, 0.0, 0.1778], ["C", 0.1667, 0.3333, 0.1778], ["C", 0.3333, 0.6667, 0.1778], ["C", 0.3333, 0.1667, 0.1778], ["C", 0.5, 0.5, 0.1778], ["C", 0.6667, 0.8333, 0.1778], ["C", 0.5, 1.0, 0.1778], ["C", 0.6667, 0.3333, 0.1778], ["C", 0.8333, 0.6667, 0.1778], ["C", 0.8333, 0.1667, 0.1778], ["Si", 1.0, 0.5, 0.2189], ["Si", 0.1667, 0.8333, 0.2189], ["Si", 0.0, 0.0, 0.2189], ["Si", 0.1667, 0.3333, 0.2189], ["Si", 0.3333, 0.6667, 0.2189], ["Si", 0.3333, 0.1667, 0.2189], ["Si", 0.5, 0.5, 0.2189], ["Si", 0.6667, 0.8333, 0.2189], ["Si", 0.5, 1.0, 0.2189], ["Si", 0.6667, 0.3333, 0.2189], ["Si", 0.8333, 0.6667, 0.2189], ["Si", 0.8333, 0.1667, 0.2189], ["C", 0.1667, 0.6667, 0.2326], ["C", 0.3333, 0.0, 0.2326], ["C", 0.1667, 0.1667, 0.2326], ["C", 0.3333, 0.5, 0.2326], ["C", 0.5, 0.8333, 0.2326], ["C", 0.5, 0.3333, 0.2326], ["C", 0.6667, 0.6667, 0.2326], ["C", 0.8333, 0.0, 0.2326], ["C", 0.6667, 0.1667, 0.2326], ["C", 0.8333, 0.5, 0.2326], ["C", 0.0, 0.8333, 0.2326], ["C", 0.0, 0.3333, 0.2326], ["H", 0.1667, 0.6667, 0.2559], ["H", 0.3333, 0.0, 0.2559], ["H", 0.1667, 0.1667, 0.2559], ["H", 0.3333, 0.5, 0.2559], ["H", 0.5, 0.8333, 0.2559], ["H", 0.5, 0.3333, 0.2559], ["H", 0.6667, 0.6667, 0.2559], ["H", 0.8333, 0.0, 0.2559], ["H", 0.6667, 0.1667, 0.2559], ["H", 0.8333, 0.5, 0.2559], ["H", 0.0, 0.8333, 0.2559], ["H", 0.0, 0.3333, 0.2559], ["N", 0.87, 0.4308, 0.8609], ["N", 0.4876, 0.1186, 0.7037], ["O", 0.3727, 0.231, 0.7386], ["N", 0.7074, 0.0747, 0.6854], ["B", 0.0243, 0.526, 0.8507], ["N", 0.4086, 0.3481, 0.6829], ["B", 0.3914, 0.9819, 0.7201], ["N", 0.9464, 0.4511, 0.9599], ["O", 0.2524, 0.9273, 0.8314], ["O", 0.52, 0.8414, 0.6686], ["N", 0.4996, 0.4903, 0.9641], ["O", 0.0701, 0.0901, 0.8168], ["B", 0.6585, 0.0759, 0.9012], ["B", 0.6663, 0.6443, 0.8237], ["N", 0.1405, 0.5064, 0.8611], ["Si", 0.6798, 0.5687, 0.6501], ["N", 0.5183, 0.4838, 0.6312], ["B", 0.2906, 0.6309, 0.854], ["N", 0.3596, 0.6397, 0.9638], ["N", 0.2906, 0.6767, 0.6329], ["O", 0.9178, 0.0456, 0.6757], ["N", 0.6434, 0.3392, 0.9635], ["O", 0.1647, 0.8958, 0.9611], ["Si", 0.4716, 0.2676, 0.7089], ["B", 0.6083, 0.3742, 0.8994], ["O", 0.2639, 0.8278, 0.6792], ["N", 0.3298, 0.1816, 0.963], ["B", 0.2491, 0.5075, 0.9495], ["N", 0.433, 0.5623, 0.7253], ["N", 0.654, 0.63, 0.754], ["B", 0.6699, 0.5047, 0.7447], ["Si", 0.0794, 0.1834, 0.9], ["N", 0.1782, 0.7958, 0.7862], ["Si", 0.8022, 0.4737, 0.9483], ["Si", 0.117, 0.7829, 0.7507], ["B", 0.4641, 0.9799, 0.9314], ["N", 0.612, 0.4375, 0.7176], ["N", 0.3701, 0.0707, 0.7884], ["O", 0.7364, 0.1431, 0.8772], ["N", 0.6275, 0.7511, 0.8161], ["O", 0.0043, 0.0112, 0.6309], ["O", 0.8631, 0.2427, 0.8256], ["N", 0.9342, 0.1735, 0.7734], ["O", 0.4908, 0.3431, 0.9159], ["N", 0.006, 0.2872, 0.9122], ["B", 0.6573, 0.8596, 0.9322], ["Si", 0.3515, 0.7431, 0.6677], ["O", 0.5843, 0.3369, 0.8704], ["N", 0.3494, 0.6321, 0.8264], ["Si", 0.814, 0.7312, 0.7741], ["N", 0.5511, 0.7227, 0.9178], ["O", 0.9101, 0.1414, 0.7208], ["O", 0.1147, 0.5427, 0.7914], ["N", 0.0103, 0.533, 0.6334], ["B", 0.8725, 0.4748, 0.8913], ["Si", 0.485, 0.3314, 0.9511], ["B", 0.2948, 0.5415, 0.7146], ["O", 0.7975, 0.1388, 0.6319], ["N", 0.2549, 0.9407, 0.7351], ["O", 0.6424, 0.637, 0.6781], ["N", 0.1458, 0.8074, 0.6306], ["Si", 0.7968, 0.1565, 0.7953], ["Si", 0.1772, 0.2379, 0.8342], ["N", 0.0789, 0.6651, 0.8336], ["O", 0.1634, 0.4552, 0.7278], ["Si", 0.5455, 0.1864, 0.8012], ["B", 0.5006, 0.6018, 0.754], ["B", 0.1647, 0.8069, 0.8476], ["B", 0.7246, 0.8821, 0.8018], ["B", 0.9094, 0.2142, 0.7449], ["O", 0.679, 0.8672, 0.6302], ["O", 0.0187, 0.026, 0.9661], ["O", 0.959, 0.446, 0.6898], ["B", 0.4759, 0.6768, 0.8086], ["O", 0.8351, 0.6312, 0.9627], ["N", 0.7402, 0.4553, 0.7648], ["N", 0.2544, 0.535, 0.9182], ["O", 0.3409, 0.2769, 0.8422], ["N", 0.349, 0.8482, 0.9196], ["B", 0.1496, 0.67, 0.6319], ["N", 0.3573, 0.744, 0.8753], ["O", 0.0981, 0.9705, 0.674], ["O", 0.083, 0.6411, 0.7327], ["N", 0.7038, 0.003, 0.9222], ["N", 0.828, 0.1616, 0.9647], ["N", 0.1374, 0.0862, 0.9145], ["B", 0.6929, 0.0654, 0.9509], ["B", 0.5816, 0.0505, 0.7026], ["B", 0.0048, 0.0098, 0.6608], ["N", 0.6694, 0.8157, 0.9623], ["O", 0.4889, 0.9296, 0.7208], ["O", 0.9565, 0.7669, 0.7546], ["B", 0.697, 0.4751, 0.7947], ["O", 0.6898, 0.9877, 0.8031], ["O", 0.5417, 0.0888, 0.9097], ["Si", 0.2836, 0.0856, 0.757], ["N", 0.847, 0.8955, 0.7858], ["Si", 0.251, 0.5175, 0.7986], ["N", 0.4192, 0.604, 0.78], ["O", 0.5246, 0.0129, 0.6312], ["Si", 0.0201, 0.4748, 0.723], ["O", 0.9792, 0.6901, 0.6769], ["O", 0.1266, 0.0692, 0.7633], ["O", 0.7426, 0.4583, 0.6585], ["O", 0.1817, 0.831, 0.8772], ["O", 0.3494, 0.1879, 0.6312], ["O", 0.5937, 0.1543, 0.8333], ["N", 0.5409, 0.0139, 0.9599], ["Si", 0.5257, 0.517, 0.7006], ["Si", 0.9167, 0.525, 0.6648], ["Si", 0.3666, 0.3358, 0.6469], ["N", 0.6874, 0.2096, 0.7787], ["Si", 0.9767, 0.3083, 0.9494], ["O", 0.222, 0.3392, 0.6336], ["B", 0.7711, 0.3376, 0.7608], ["O", 0.0996, 0.2207, 0.8657], ["N", 0.5772, 0.3572, 0.809], ["O", 0.2932, 0.601, 0.6883], ["B", 0.2924, 0.8213, 0.8896], ["Si", 0.1242, 0.8369, 0.6661], ["O", 0.579, 0.5484, 0.8446], ["N", 0.756, 0.446, 0.9107], ["Si", 0.5215, 0.6502, 0.9525], ["O", 0.8118, 0.6851, 0.6297], ["B", 0.1185, 0.6651, 0.8036], ["B", 0.8443, 0.0897, 0.6942], ["Si", 0.1027, 0.463, 0.8978], ["Si", 0.0007, 0.061, 0.7839], ["Si", 0.3892, 0.7112, 0.9105], ["B", 0.2676, 0.9306, 0.802], ["N", 0.1497, 0.3713, 0.964], ["O", 0.1915, 0.3545, 0.8096], ["N", 0.7646, 0.6216, 0.8054], ["N", 0.8836, 0.3396, 0.7431], ["Si", 0.5155, 0.3756, 0.8425], ["Si", 0.7547, 0.2482, 0.8502], ["Si", 0.6496, 0.9877, 0.6496], ["Si", 0.1624, 0.0447, 0.9485], ["O", 0.0074, 0.5431, 0.9045]]}, "structure_after_r2scan": {"lattice_angstrom": [[9.228, 5.328, 0.0], [-9.228, 5.328, 0.0], [0.0, 0.0, 46.002]], "sites_fractional": [["Si", 0.9963, 0.4961, 0.5967], ["Si", 0.1626, 0.8341, 0.595], ["Si", 0.0007, 0.003, 0.5959], ["Si", 0.1779, 0.3349, 0.5987], ["Si", 0.3324, 0.6696, 0.5967], ["Si", 0.3341, 0.1656, 0.5955], ["Si", 0.5055, 0.5033, 0.5948], ["Si", 0.6693, 0.8396, 0.5957], ["Si", 0.501, 0.0, 0.5967], ["Si", 0.6648, 0.3322, 0.5883], ["Si", 0.8318, 0.6741, 0.5949], ["Si", 0.8306, 0.1612, 0.5978], ["C", 0.1631, 0.6646, 0.5815], ["C", 0.3341, 0.0001, 0.583], ["C", 0.1688, 0.1678, 0.5824], ["C", 0.3364, 0.503, 0.5831], ["C", 0.4996, 0.8343, 0.5822], ["C", 0.4988, 0.3325, 0.5806], ["C", 0.6665, 0.6707, 0.5813], ["C", 0.8358, 0.0023, 0.5815], ["C", 0.6676, 0.1671, 0.5818], ["C", 0.8322, 0.5019, 0.5827], ["C", 0.9988, 0.8364, 0.5816], ["C", 0.0025, 0.3306, 0.5855], ["Si", 0.1662, 0.6659, 0.541], ["Si", 0.3333, 0.9996, 0.5414], ["Si", 0.1665, 0.1668, 0.5414], ["Si", 0.3337, 0.5009, 0.5417], ["Si", 0.4993, 0.8328, 0.5414], ["Si", 0.4991, 0.3327, 0.5398], ["Si", 0.6662, 0.6682, 0.5408], ["Si", 0.8343, 0.0006, 0.5411], ["Si", 0.6667, 0.1659, 0.5404], ["Si", 0.8338, 0.5008, 0.5404], ["Si", 0.9994, 0.8342, 0.5409], ["Si", 0.0013, 0.3322, 0.5424], ["C", 0.1667, 0.5, 0.5274], ["C", 0.3333, 0.8333, 0.5274], ["C", 0.1667, 1.0, 0.5274], ["C", 0.3333, 0.3333, 0.5274], ["C", 0.5, 0.6667, 0.5274], ["C", 0.5, 0.1667, 0.5274], ["C", 0.6667, 0.5, 0.5274], ["C", 0.8333, 0.8333, 0.5274], ["C", 0.6667, 1.0, 0.5274], ["C", 0.8333, 0.3333, 0.5274], ["C", 0.0, 0.6667, 0.5274], ["C", 0.0, 0.1667, 0.5274], ["Si", 0.1667, 0.5, 0.4863], ["Si", 0.3333, 0.8333, 0.4863], ["Si", 0.1667, 1.0, 0.4863], ["Si", 0.3333, 0.3333, 0.4863], ["Si", 0.5, 0.6667, 0.4863], ["Si", 0.5, 0.1667, 0.4863], ["Si", 0.6667, 0.5, 0.4863], ["Si", 0.8333, 0.8333, 0.4863], ["Si", 0.6667, 1.0, 0.4863], ["Si", 0.8333, 0.3333, 0.4863], ["Si", 0.0, 0.6667, 0.4863], ["Si", 0.0, 0.1667, 0.4863], ["C", 0.1667, 0.6667, 0.4725], ["C", 0.3333, 0.0, 0.4725], ["C", 0.1667, 0.1667, 0.4725], ["C", 0.3333, 0.5, 0.4725], ["C", 0.5, 0.8333, 0.4725], ["C", 0.5, 0.3333, 0.4725], ["C", 0.6667, 0.6667, 0.4725], ["C", 0.8333, 0.0, 0.4725], ["C", 0.6667, 0.1667, 0.4725], ["C", 0.8333, 0.5, 0.4725], ["C", 0.0, 0.8333, 0.4725], ["C", 0.0, 0.3333, 0.4725], ["Si", 0.1667, 0.6667, 0.4315], ["Si", 0.3333, 0.0, 0.4315], ["Si", 0.1667, 0.1667, 0.4315], ["Si", 0.3333, 0.5, 0.4315], ["Si", 0.5, 0.8333, 0.4315], ["Si", 0.5, 0.3333, 0.4315], ["Si", 0.6667, 0.6667, 0.4315], ["Si", 0.8333, 0.0, 0.4315], ["Si", 0.6667, 0.1667, 0.4315], ["Si", 0.8333, 0.5, 0.4315], ["Si", 0.0, 0.8333, 0.4315], ["Si", 0.0, 0.3333, 0.4315], ["C", 1.0, 0.5, 0.418], ["C", 0.1667, 0.8333, 0.418], ["C", 0.0, 0.0, 0.418], ["C", 0.1667, 0.3333, 0.418], ["C", 0.3333, 0.6667, 0.418], ["C", 0.3333, 0.1667, 0.418], ["C", 0.5, 0.5, 0.418], ["C", 0.6667, 0.8333, 0.418], ["C", 0.5, 1.0, 0.418], ["C", 0.6667, 0.3333, 0.418], ["C", 0.8333, 0.6667, 0.418], ["C", 0.8333, 0.1667, 0.418], ["Si", 1.0, 0.5, 0.3768], ["Si", 0.1667, 0.8333, 0.3768], ["Si", 0.0, 0.0, 0.3768], ["Si", 0.1667, 0.3333, 0.3768], ["Si", 0.3333, 0.6667, 0.3768], ["Si", 0.3333, 0.1667, 0.3768], ["Si", 0.5, 0.5, 0.3768], ["Si", 0.6667, 0.8333, 0.3768], ["Si", 0.5, 1.0, 0.3768], ["Si", 0.6667, 0.3333, 0.3768], ["Si", 0.8333, 0.6667, 0.3768], ["Si", 0.8333, 0.1667, 0.3768], ["C", 0.1667, 0.6667, 0.3631], ["C", 0.3333, 0.0, 0.3631], ["C", 0.1667, 0.1667, 0.3631], ["C", 0.3333, 0.5, 0.3631], ["C", 0.5, 0.8333, 0.3631], ["C", 0.5, 0.3333, 0.3631], ["C", 0.6667, 0.6667, 0.3631], ["C", 0.8333, 0.0, 0.3631], ["C", 0.6667, 0.1667, 0.3631], ["C", 0.8333, 0.5, 0.3631], ["C", 0.0, 0.8333, 0.3631], ["C", 0.0, 0.3333, 0.3631], ["H", 0.1667, 0.6667, 0.3398], ["H", 0.3333, 0.0, 0.3398], ["H", 0.1667, 0.1667, 0.3398], ["H", 0.3333, 0.5, 0.3398], ["H", 0.5, 0.8333, 0.3398], ["H", 0.5, 0.3333, 0.3398], ["H", 0.6667, 0.6667, 0.3398], ["H", 0.8333, 0.0, 0.3398], ["H", 0.6667, 0.1667, 0.3398], ["H", 0.8333, 0.5, 0.3398], ["H", 0.0, 0.8333, 0.3398], ["H", 0.0, 0.3333, 0.3398], ["Si", 0.992, 0.4924, 0.998], ["Si", 0.1663, 0.8438, 0.9961], ["Si", 0.0012, 0.0037, 0.0012], ["Si", 0.1667, 0.3396, 0.0012], ["Si", 0.3385, 0.6649, 1.0], ["Si", 0.3326, 0.168, 0.0009], ["Si", 0.4988, 0.4962, 0.0023], ["Si", 0.6726, 0.8338, 0.9999], ["Si", 0.5048, 0.0003, 0.9977], ["Si", 0.6623, 0.3307, 0.001], ["Si", 0.8334, 0.6605, 0.9986], ["Si", 0.8322, 0.1664, 0.0025], ["C", 0.1654, 0.6681, 0.0087], ["C", 0.3358, 0.9998, 0.0121], ["C", 0.1673, 0.1703, 0.0144], ["C", 0.3338, 0.4995, 0.0155], ["C", 0.5029, 0.8343, 0.013], ["C", 0.498, 0.3308, 0.0152], ["C", 0.6689, 0.6652, 0.0135], ["C", 0.8339, 1.0, 0.0143], ["C", 0.6647, 0.1652, 0.014], ["C", 0.8321, 0.4973, 0.0141], ["C", 0.9978, 0.832, 0.0125], ["C", 0.9983, 0.3334, 0.0148], ["Si", 0.1659, 0.6673, 0.0531], ["Si", 0.334, 0.9993, 0.0538], ["Si", 0.167, 0.1678, 0.055], ["Si", 0.3332, 0.4995, 0.0555], ["Si", 0.5004, 0.8337, 0.0542], ["Si", 0.4993, 0.3326, 0.0555], ["Si", 0.6675, 0.6666, 0.0546], ["Si", 0.8332, 0.9994, 0.0551], ["Si", 0.6657, 0.1661, 0.0548], ["Si", 0.8334, 0.4994, 0.0547], ["Si", 0.9994, 0.8324, 0.054], ["Si", 0.9995, 0.3336, 0.0551], ["C", 0.1667, 0.5, 0.0683], ["C", 0.3333, 0.8333, 0.0683], ["C", 0.1667, 1.0, 0.0683], ["C", 0.3333, 0.3333, 0.0683], ["C", 0.5, 0.6667, 0.0683], ["C", 0.5, 0.1667, 0.0683], ["C", 0.6667, 0.5, 0.0683], ["C", 0.8333, 0.8333, 0.0683], ["C", 0.6667, 1.0, 0.0683], ["C", 0.8333, 0.3333, 0.0683], ["C", 0.0, 0.6667, 0.0683], ["C", 0.0, 0.1667, 0.0683], ["Si", 0.1667, 0.5, 0.1095], ["Si", 0.3333, 0.8333, 0.1095], ["Si", 0.1667, 1.0, 0.1095], ["Si", 0.3333, 0.3333, 0.1095], ["Si", 0.5, 0.6667, 0.1095], ["Si", 0.5, 0.1667, 0.1095], ["Si", 0.6667, 0.5, 0.1095], ["Si", 0.8333, 0.8333, 0.1095], ["Si", 0.6667, 1.0, 0.1095], ["Si", 0.8333, 0.3333, 0.1095], ["Si", 0.0, 0.6667, 0.1095], ["Si", 0.0, 0.1667, 0.1095], ["C", 0.1667, 0.6667, 0.1232], ["C", 0.3333, 0.0, 0.1232], ["C", 0.1667, 0.1667, 0.1232], ["C", 0.3333, 0.5, 0.1232], ["C", 0.5, 0.8333, 0.1232], ["C", 0.5, 0.3333, 0.1232], ["C", 0.6667, 0.6667, 0.1232], ["C", 0.8333, 0.0, 0.1232], ["C", 0.6667, 0.1667, 0.1232], ["C", 0.8333, 0.5, 0.1232], ["C", 0.0, 0.8333, 0.1232], ["C", 0.0, 0.3333, 0.1232], ["Si", 0.1667, 0.6667, 0.1642], ["Si", 0.3333, 0.0, 0.1642], ["Si", 0.1667, 0.1667, 0.1642], ["Si", 0.3333, 0.5, 0.1642], ["Si", 0.5, 0.8333, 0.1642], ["Si", 0.5, 0.3333, 0.1642], ["Si", 0.6667, 0.6667, 0.1642], ["Si", 0.8333, 0.0, 0.1642], ["Si", 0.6667, 0.1667, 0.1642], ["Si", 0.8333, 0.5, 0.1642], ["Si", 0.0, 0.8333, 0.1642], ["Si", 0.0, 0.3333, 0.1642], ["C", 1.0, 0.5, 0.1778], ["C", 0.1667, 0.8333, 0.1778], ["C", 0.0, 0.0, 0.1778], ["C", 0.1667, 0.3333, 0.1778], ["C", 0.3333, 0.6667, 0.1778], ["C", 0.3333, 0.1667, 0.1778], ["C", 0.5, 0.5, 0.1778], ["C", 0.6667, 0.8333, 0.1778], ["C", 0.5, 1.0, 0.1778], ["C", 0.6667, 0.3333, 0.1778], ["C", 0.8333, 0.6667, 0.1778], ["C", 0.8333, 0.1667, 0.1778], ["Si", 1.0, 0.5, 0.2189], ["Si", 0.1667, 0.8333, 0.2189], ["Si", 0.0, 0.0, 0.2189], ["Si", 0.1667, 0.3333, 0.2189], ["Si", 0.3333, 0.6667, 0.2189], ["Si", 0.3333, 0.1667, 0.2189], ["Si", 0.5, 0.5, 0.2189], ["Si", 0.6667, 0.8333, 0.2189], ["Si", 0.5, 1.0, 0.2189], ["Si", 0.6667, 0.3333, 0.2189], ["Si", 0.8333, 0.6667, 0.2189], ["Si", 0.8333, 0.1667, 0.2189], ["C", 0.1667, 0.6667, 0.2326], ["C", 0.3333, 0.0, 0.2326], ["C", 0.1667, 0.1667, 0.2326], ["C", 0.3333, 0.5, 0.2326], ["C", 0.5, 0.8333, 0.2326], ["C", 0.5, 0.3333, 0.2326], ["C", 0.6667, 0.6667, 0.2326], ["C", 0.8333, 0.0, 0.2326], ["C", 0.6667, 0.1667, 0.2326], ["C", 0.8333, 0.5, 0.2326], ["C", 0.0, 0.8333, 0.2326], ["C", 0.0, 0.3333, 0.2326], ["H", 0.1667, 0.6667, 0.2559], ["H", 0.3333, 0.0, 0.2559], ["H", 0.1667, 0.1667, 0.2559], ["H", 0.3333, 0.5, 0.2559], ["H", 0.5, 0.8333, 0.2559], ["H", 0.5, 0.3333, 0.2559], ["H", 0.6667, 0.6667, 0.2559], ["H", 0.8333, 0.0, 0.2559], ["H", 0.6667, 0.1667, 0.2559], ["H", 0.8333, 0.5, 0.2559], ["H", 0.0, 0.8333, 0.2559], ["H", 0.0, 0.3333, 0.2559], ["N", 0.8758, 0.424, 0.8613], ["N", 0.4879, 0.1065, 0.7035], ["O", 0.3753, 0.2192, 0.7384], ["N", 0.7094, 0.0666, 0.6856], ["B", 0.0294, 0.5189, 0.8505], ["N", 0.4109, 0.3395, 0.6826], ["B", 0.393, 0.9702, 0.7203], ["N", 0.9466, 0.4478, 0.9604], ["O", 0.263, 0.9161, 0.8308], ["O", 0.518, 0.8371, 0.6686], ["N", 0.5003, 0.4883, 0.9643], ["O", 0.069, 0.0796, 0.8174], ["B", 0.6669, 0.0727, 0.9012], ["B", 0.6635, 0.6294, 0.8226], ["N", 0.1458, 0.5001, 0.8612], ["Si", 0.6806, 0.5625, 0.6499], ["N", 0.5183, 0.4809, 0.6314], ["B", 0.2937, 0.6251, 0.8536], ["N", 0.364, 0.6397, 0.9639], ["N", 0.2902, 0.6716, 0.6327], ["O", 0.9183, 0.0378, 0.6751], ["N", 0.6453, 0.3398, 0.9638], ["O", 0.1674, 0.894, 0.9616], ["Si", 0.4729, 0.2564, 0.7086], ["B", 0.6127, 0.3716, 0.8993], ["O", 0.2593, 0.8127, 0.6797], ["N", 0.3321, 0.1805, 0.963], ["B", 0.2536, 0.5079, 0.9495], ["N", 0.4335, 0.549, 0.7252], ["N", 0.6549, 0.617, 0.7539], ["B", 0.6726, 0.4926, 0.7446], ["Si", 0.0832, 0.1784, 0.9001], ["N", 0.1848, 0.7835, 0.7858], ["Si", 0.8047, 0.4724, 0.9482], ["Si", 0.12, 0.7704, 0.7507], ["B", 0.4715, 0.9794, 0.931], ["N", 0.614, 0.4251, 0.7174], ["N", 0.3778, 0.0584, 0.7878], ["O", 0.7466, 0.1377, 0.8774], ["N", 0.6289, 0.7391, 0.8151], ["O", 0.0101, 0.0069, 0.6309], ["O", 0.8737, 0.2384, 0.8258], ["N", 0.9407, 0.1636, 0.7733], ["O", 0.4959, 0.3434, 0.9159], ["N", 0.0135, 0.2848, 0.9126], ["B", 0.6637, 0.857, 0.9324], ["Si", 0.3507, 0.7327, 0.6676], ["O", 0.5882, 0.3322, 0.8705], ["N", 0.3515, 0.6273, 0.8258], ["Si", 0.8151, 0.7181, 0.7741], ["N", 0.557, 0.7207, 0.9178], ["O", 0.9122, 0.1288, 0.7208], ["O", 0.1144, 0.529, 0.7917], ["N", 0.0113, 0.5273, 0.6335], ["B", 0.8774, 0.4694, 0.8914], ["Si", 0.4874, 0.3306, 0.951], ["B", 0.2965, 0.5283, 0.7139], ["O", 0.7969, 0.1349, 0.632], ["N", 0.2562, 0.9285, 0.7349], ["O", 0.6469, 0.6289, 0.6786], ["N", 0.1446, 0.8007, 0.6309], ["Si", 0.806, 0.1494, 0.7958], ["Si", 0.1806, 0.2267, 0.8343], ["N", 0.0822, 0.6565, 0.8334], ["O", 0.1639, 0.442, 0.7265], ["Si", 0.552, 0.175, 0.8015], ["B", 0.5017, 0.5894, 0.7539], ["B", 0.1703, 0.7978, 0.8471], ["B", 0.7301, 0.8718, 0.8018], ["B", 0.9138, 0.2033, 0.7448], ["O", 0.6777, 0.8625, 0.6304], ["O", 0.0227, 0.0253, 0.9662], ["O", 0.9556, 0.4355, 0.6896], ["B", 0.4773, 0.669, 0.8081], ["O", 0.8381, 0.6298, 0.963], ["N", 0.7411, 0.4422, 0.7648], ["N", 0.2603, 0.5343, 0.9183], ["O", 0.3415, 0.2571, 0.8423], ["N", 0.3579, 0.8481, 0.9188], ["B", 0.1498, 0.6643, 0.6317], ["N", 0.3626, 0.7393, 0.8748], ["O", 0.0962, 0.9601, 0.6744], ["O", 0.0858, 0.629, 0.7323], ["N", 0.7103, 0.0004, 0.9228], ["N", 0.8319, 0.1607, 0.9648], ["N", 0.1397, 0.0794, 0.9145], ["B", 0.6979, 0.064, 0.951], ["B", 0.5818, 0.039, 0.7026], ["B", 0.0056, 0.0019, 0.6608], ["N", 0.6729, 0.8125, 0.9626], ["O", 0.492, 0.92, 0.7214], ["O", 0.9588, 0.752, 0.7551], ["B", 0.6988, 0.4624, 0.7946], ["O", 0.7023, 0.9817, 0.8049], ["O", 0.552, 0.0891, 0.9097], ["Si", 0.2885, 0.0739, 0.757], ["N", 0.8514, 0.8834, 0.7859], ["Si", 0.2538, 0.5078, 0.7984], ["N", 0.4203, 0.5934, 0.7796], ["O", 0.5245, 0.0098, 0.6315], ["Si", 0.0208, 0.4628, 0.7226], ["O", 0.9762, 0.68, 0.6768], ["O", 0.1329, 0.0575, 0.7644], ["O", 0.7424, 0.4501, 0.6573], ["O", 0.1856, 0.8239, 0.8767], ["O", 0.3505, 0.1848, 0.631], ["O", 0.6023, 0.1466, 0.8338], ["N", 0.5454, 0.0121, 0.9599], ["Si", 0.5295, 0.5072, 0.7008], ["Si", 0.9157, 0.5157, 0.6646], ["Si", 0.3675, 0.3315, 0.6469], ["N", 0.6943, 0.1995, 0.7791], ["Si", 0.9805, 0.3076, 0.9494], ["O", 0.2237, 0.3364, 0.6335], ["B", 0.7746, 0.3261, 0.7608], ["O", 0.1056, 0.2152, 0.8659], ["N", 0.5794, 0.3441, 0.809], ["O", 0.2983, 0.5895, 0.6876], ["B", 0.2996, 0.819, 0.8888], ["Si", 0.1224, 0.8267, 0.6664], ["O", 0.5712, 0.5335, 0.8432], ["N", 0.7605, 0.443, 0.9106], ["Si", 0.5246, 0.6486, 0.9524], ["O", 0.8114, 0.682, 0.6298], ["B", 0.1215, 0.6539, 0.8035], ["B", 0.8456, 0.0807, 0.6942], ["Si", 0.1083, 0.4594, 0.8976], ["Si", 0.0042, 0.0491, 0.784], ["Si", 0.3957, 0.7095, 0.9098], ["B", 0.2757, 0.9183, 0.8013], ["N", 0.1533, 0.3735, 0.9643], ["O", 0.2005, 0.3466, 0.8101], ["N", 0.7657, 0.6082, 0.8054], ["N", 0.8876, 0.3285, 0.7432], ["Si", 0.5157, 0.3619, 0.8422], ["Si", 0.764, 0.2419, 0.8502], ["Si", 0.6492, 0.9833, 0.6498], ["Si", 0.1654, 0.0419, 0.9485], ["O", 0.0117, 0.5373, 0.9049]]}, "definitions": "The barrier for holes is the channel's valence edge less the insulator's, and that for electrons is the insulator's conduction edge less the channel's. By our own rule, the glass's valence edge passes over one filled level for every 20 anions, which in oxides usually puts it 0.2 to 0.7 eV under the highest, and with nitrogen can put it further. Its conduction edge passes over up to as many empty levels that are spread over fewer than ten atoms.", "run_times": ["r²SCAN and HSE06 on the channel's crystal (8 atoms): 8 s on 16 vCPUs (Intel Xeon).", "melt, quench and vibrations of the glass with PET-MAD, 6 runs (134 atoms): 2,692 to 3,942 s each on 4 vCPUs (AMD EPYC).", "r²SCAN relaxation of the glass in the DFT code, 6 runs (134 atoms): 124 to 502 s each on 16 vCPUs (AMD EPYC, Intel Xeon).", "levels of the glass in the DFT code, once with HSE06 and twice with dielectric-dependent PBE0, 6 runs (134 atoms): 276 to 557 s each on 16 vCPUs (AMD EPYC, Intel Xeon).", "melt and quench of the insulator on the channel with PET-MAD, 10 runs (307 atoms): 1,153 to 1,946 s each on 16 vCPUs (AMD EPYC, Intel Xeon).", "r²SCAN relaxation of the stack in the DFT code, 10 runs (403 atoms): 193 to 441 s each on 16 vCPUs (AMD EPYC, Intel Xeon)."]}